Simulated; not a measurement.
{"formula": "FeInIrO6", "space_group": "P-31c", "property": "band gap", "method": {"name": "HSE06, without phonons or spin–orbit coupling", "program": "dft", "known_error": "In our tests on 44 magnetic insulators of 3d metals, HSE06 missed the measured gap, mostly an edge of absorption, by 0.7 eV on average, and was usually too wide."}, "notes": ["Whether the gap is direct is judged in the zone of the magnetic cell, which is twice as large as the crystal's primitive cell and folds its bands.", "HSE06 with spin–orbit coupling isn't set up here for magnets.", "Spin–orbit coupling, which is left out, may change this gap.", "An atomic sphere holds only a third to three quarters of a 4d or 5d ion's spin.", "The remaining notes are on the crystal's structure and ground state.", "The ground state's band edges weren't searched for again with spin–orbit coupling, so its gap with that may be too wide. The ground state's two gaps alone don't show whether spin–orbit coupling has inverted the bands.", "The magnetic orders were compared without spin–orbit coupling, which is strong on Ir, and can change which is lowest.", "r²SCAN+U can choose the wrong magnetic order, or give one to a crystal that really has none."], "caution": "Some of these results are doubtful; see the notes after them.", "structure": {"cell": {"a": 5.203, "c": 8.589}, "sites": [["Fe", "2b", 0, 0, 0], ["In", "2c", "1/3", "2/3", 0.25], ["Ir", "2d", "2/3", "1/3", 0.25], ["O", "12i", 0.0318, 0.3521, 0.6244]], "relaxed_in": "r²SCAN+U (U = 2.5 eV on Fe)", "starting_structure": "a calculated one from the Alexandria database"}, "values": {"band_gap_eV": 1.22, "gap_type": "direct", "least_direct_gap_eV": 1.22, "band_gap_with_spin_orbit_eV": null, "sizes_of_the_largest_moments_within_atomic_spheres_μB": {"Fe": 4.08, "Ir": 1.15, "O": 0.21}}, "ground_state": {"method": "r²SCAN+U", "program": "dft", "energy_above_hull_meV_per_atom": 145, "band_gap_eV": 0.26, "band_gap_with_spin_orbit_eV": 0.17, "magnetic_order": "antiferromagnetic", "kind_of_order_is_decided_in_this_method": false}, "notes_on_the_results": {"notes": ["HSE06 can hold up moments and open a false gap in a compound of a 4d or 5d metal that is really a metal, as many ruthenates and molybdates are.", "The remaining notes are on the crystal's structure and ground state.", "The magnetic order is undecided, since the states that were compared may fill their orbitals differently.", "In its magnetic order, a distortion strains the crystal by up to 0.3% and shifts atoms by up to 0.02 Å, which is averaged out in the structure that is given."]}, "run_times": {"this_property": ["HSE06 single point with band energies, 2 runs (36 atoms, 16 k-points, spin-polarised): 97 s (bands at 5 k-points) and 2.0 min (bands at 6 k-points) on 16 vCPUs (AMD EPYC)."]}}